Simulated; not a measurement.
{"formula": "RbAs2Cl8", "space_group": "C2/m", "property": "relaxed structure and formation energy", "method": {"name": "r²SCAN+rVV10", "program": "dft", "known_error": "On compounds with a large volume per atom in our tests, it missed measured formation enthalpies by 0.06 eV per atom and volumes by 1.7% on average. Its competing phases and elements may have used any of our builds. Put on one zero, their energies agreed within 0.13 meV per atom in nine of ten, but about one magnetic run in fifty ended in another state."}, "notes": ["The hull is built from a list of measured and predicted phases of these elements, in the same method. Most of those were relaxed by a learned potential and then loosely by DFT, which in a few left the potential's cell as it was.", "A label such as Cl1 counts that element's sites, in the structure's order.", "The formation energy is relative to bcc Rb, grey As and Cl₂ molecules.", "Our list of phases has no other structure of this formula, so none was compared.", "Its gap is called direct or indirect in the zone of the magnetic cell, which is twice as large as the crystal's primitive cell and folds its bands.", "r²SCAN+rVV10 can choose the wrong magnetic order, or give one to a crystal that really has none."], "caution": "Some of these results are doubtful; see the notes after them.", "structure": {"cell": {"a": 12.417, "b": 6.564, "c": 8.222, "beta": 100.71}, "sites": [["Rb", "2a", 0, 0, 0], ["As", "4i", 0.2437, 0, 0.6584], ["Cl", "4i", 0.1198, 0, 0.4089], ["Cl", "4i", 0.4205, 0, 0.8624], ["Cl", "8j", 0.1676, 0.2489, 0.7727]], "relaxed_in": "r²SCAN+rVV10", "before_relaxation": {"source": "a calculated one from the Alexandria database", "space_group": "C2/m", "cell": {"a": 13.165, "b": 6.807, "c": 9.05, "beta": 103.43}, "sites": [["Rb", "2a", 0, 0, 0], ["As", "4i", 0.241, 0, 0.679], ["Cl", "4i", 0.1358, 0, 0.4349], ["Cl", "4i", 0.418, 0, 0.8727], ["Cl", "8j", 0.1655, 0.2439, 0.775]]}}, "values": {"formation_energy_eV_per_atom": -1.024, "energy_above_hull_meV_per_atom": 104, "cohesive_energy_eV_per_atom": 2.61, "band_gap_eV": 0.56, "gap_is_direct": false, "least_direct_gap_eV": 0.61, "density_g_per_cm3": 2.62, "volume_Å3_per_atom": 29.93, "magnetic_order": "antiferromagnetic", "kind_of_order_is_decided_in_this_method": false, "net_moment_μB_per_formula_unit": 0.0, "dimensions_of_bonding": 3, "is_polar": false, "nearest_neighbours_Å": {"As–Cl": 2.18, "Rb–Cl": 3.41}, "neighbours": {"Rb": "10 Cl (2 at 3.41, 4 at 3.46 and 4 at 3.55 Å)", "As": "4 Cl (2 at 2.18, 1 at 2.32 and 1 at 2.50 Å)", "Cl1": "1 As at 2.32 Å and 1 Rb at 3.41 Å", "Cl2": "1 As at 2.50 Å, 1 Cl at 2.71 Å (As–Cl–Cl 166°) and 2 Rb at 3.55 Å", "Cl3": "1 As at 2.18 Å and 1 Rb at 3.46 Å"}, "lowest_mixture_of_other_formulas": [{"formula": "AsCl3", "space_group": "P2_12_12_1", "share_of_atoms": 0.485, "formation_energy_eV_per_atom": -0.905, "structure_is_from": "the Materials Project"}, {"formula": "Rb2AsCl6", "space_group": "Fm-3m", "share_of_atoms": 0.273, "formation_energy_eV_per_atom": -1.52, "structure_is_by_analogy": true}, {"formula": "RbAsCl6", "space_group": "C2/c", "share_of_atoms": 0.242, "formation_energy_eV_per_atom": -1.136, "structure_is_by_analogy": true}], "energy_above_that_mixture_meV_per_atom": 104}, "notes_on_the_results": {"notes": ["DFT reaches this structure both by itself and after a learned potential has taken the relaxation's first steps. No distortion of lower symmetry was looked for, except any that an order of spins or orbitals brings, so the crystal may be unstable against one.", "The magnetic order is undecided, since the lowest states are too close to rank with confidence.", "The gap depends on the order: in r²SCAN+rVV10 and on the same k-points, another state, with a net moment of 1.0 μB per formula unit, has a gap that is 0.09 eV narrower.", "Where a spin is spread over several atoms, as here, the gap in r²SCAN+rVV10 was typically about half of HSE06's in our tests."]}, "run_times": {"relaxation_and_ground_state": ["The learned potential PET-MAD, first guess at the structure, which DFT may not use (11 atoms): 12 s on 4 vCPUs (Intel Xeon).", "r²SCAN+rVV10 single point, 7 runs (11 atoms): from 9 s (36 k-points, light settings) to 35 s (36 k-points, spin-polarised, light settings) on 4 vCPUs (Intel Xeon), summing to 2.4 min.", "r²SCAN+rVV10 single point, 20 runs (spin-polarised): from 7 s (11 atoms, 50 k-points, light settings) to 20 s (22 atoms, 25 k-points, light settings) on 16 vCPUs (Intel Xeon), summing to 4.1 min.", "r²SCAN+rVV10 relaxation, 3 runs (11 atoms, spin-polarised): from 9 s (30 k-points, 2 steps) to 43 s (30 k-points, 9 steps) on 16 vCPUs (Intel Xeon), summing to 85 s.", "r²SCAN+rVV10 single point with band energies, 2 runs (22 atoms, 60 k-points, spin-polarised): 46 s (bands at 51 k-points) and 81 s (bands at 94 k-points) on 16 vCPUs (Intel Xeon).", "Together these used 2.2 vCPU-hours."]}}